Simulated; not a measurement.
{"formula": "Ca2MgAu4Al3", "space_group": "P-4m2", "property": "optical response and colour of a metal", "method": {"name": "r²SCAN", "program": "dft", "known_error": "In our tests on 21 metals, its reflectance near 633 nm missed the measured one by 4 percentage points in the median, but by 19 to 28 in copper, TiN and AuAl₂, and in an earlier test by 38 in VN."}, "notes": ["The spectrum is that of independent particles, without local fields or spin–orbit coupling. The free electrons' damping isn't calculated, but taken as 0.1 eV. The transitions between bands are smeared by 0.1 eV, and their lifetimes, which would smooth peaks and dips, are left out.", "A reflectance is a flat surface's at normal incidence, and the colour is that of its mirror reflection in daylight. They and ε are means over polarisations. The film is free-standing and has that mean ε, and the sunlight is AM1.5G. The sphere is far smaller than the wavelength, and a value for a range is a mean over photon energy.", "r²SCAN puts the filled d bands of Au too high, so any transitions from them begin too low, in a true metal by some tenths of an eV.", "The lowest plasmon is taken as the first energy at which ε₁ rises through zero with an ε₂ under 2, or under 5 if that zero is sharp. The strongest peak of energy loss can lie far higher. Over 8 eV ε₁ often grazes zero, so the plasmon can be many eV wide, and another zero could have counted. Its energy hasn't been tested against measurement."], "values": {"unscreened_plasma_energy_of_free_electrons_eV": 5.16, "least_unscreened_plasma_energy_over_polarisations_eV": 4.18, "polarisation_of_plasmon_and_onset": "across c", "lowest_plasmon_eV": 8.37, "interband_onset_eV": null, "reflectance_percent": {"450 nm": 72, "550 nm": 73, "633 nm": 74, "650 nm": 74}, "permittivity_at_633_nm": {"ε1": -15, "ε2": 13}, "interband_ε2": {"0.5 eV": 107, "0.75 eV": 58, "1 eV": 33, "1.25 eV": 30, "1.5 eV": 25, "2 eV": 13, "3 eV": 4.0, "5 eV": 5.4}, "plasmonic_quality_−ε1/ε2_at_633_nm": 1.1, "colour_CIELAB": {"L*": 88, "a*": 0, "b*": 1, "C*": 1}, "sunlight_absorbed_by_an_opaque_piece_percent": 25, "daylight_through_a_10_nm_film_percent": 32, "width_of_hyperbolic_range_eV": 0.0, "absorption_of_a_small_sphere_in_water_um2_per_um3": {"400 to 700 nm": 26, "700 to 1350 nm": 3.5}, "mean_interband_ε2_from_800_to_2500_nm": 45}, "structure": {"cell": {"a": 4.428, "c": 10.564}, "sites": [["Ca", "2g", 0, 0.5, 0.2592], ["Mg", "1a", 0, 0, 0], ["Au", "1c", 0.5, 0.5, 0.5], ["Au", "1d", 0, 0, 0.5], ["Au", "2g", 0, 0.5, 0.8608], ["Al", "1b", 0.5, 0.5, 0], ["Al", "2g", 0, 0.5, 0.6245]], "relaxed_in": "r²SCAN", "starting_structure": "a calculated one from the Alexandria database"}, "ground_state": {"method": "r²SCAN", "program": "dft", "energy_above_hull_meV_per_atom": 28, "magnetic_order": "none"}, "notes_on_the_results": {"notes": ["The free electrons' plasma energy is 5.16 eV (5.6 across c and 4.2 along c). The plasmon is given for light polarised across c, where the crystal conducts best. That polarisation's ε₁ first rises through zero at 4.76 eV, but with an ε₂ of 5.0 that is too damped to count as a plasmon. The lowest zero that is sharp, or has little loss, is the plasmon at 8.37 eV.", "Up to 8 eV, the mean ε₂ of the transitions between bands has a local peak of 5.8 at 5.2 eV. For light polarised across c, the ε₂ of the transitions between bands is already over 1 at 0.3 eV, the lowest energy that is looked at, so no onset is given. A clear window, in which it stays under 1 just above the plasmon, is looked for only where the plasmon lies under 5 eV.", "At 633 nm, by axis, ε is −12 + 16i across c and −20 + 8.6i along c. Depending on the polarisation, it reflects 68% across c and 85% along c, a contrast of 16 points by the unrounded values.", "Between 0.5 and 5 eV, a small sphere of it in water absorbs with its most prominent peak at 3.09 eV, where its cross-section for each volume is 82 μm² per μm³ and ε is −3.3 + 2.7i for the polarisation that absorbs most. The sphere's plasmon needs ε₁ near −3.5 and a small ε₂.", "From 4.92 eV to 5.12 eV, ε₁ is negative for one polarisation and positive for another, and that is the widest of several such stretches. But to count as hyperbolic it has to be larger in size than ε₂ in both, and no such range is 0.05 eV wide. Within that stretch it comes nearest at 5.06 eV, where ε is −0.45 + 5.6i across c and 0.44 + 5.7i along c."]}, "run_times": {"this_property": ["r²SCAN single point with independent-particle optics (10 atoms, 294 k-points, 147-point k-mesh for the optics, 132 bands, k·p interpolation between the k-points): 77 s on 4 vCPUs (AMD EPYC)."]}}